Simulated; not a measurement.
{"formula": "HoIr2", "space_group": "Fd-3m", "property": "relaxed structure and ground state", "method": {"name": "revPBE", "program": "our DFT code", "in_general": "The crystal is relaxed with density functional theory in our DFT code, a plane-wave PAW code, using revPBE, a GGA functional, with spin. DFT starts from a learned potential's guess (PET-MAD or PET-OMat) where that lies near the starting structure, and from the starting structure too where the guess goes far. A few collinear magnetic orders are tried wherever a moment survives, and the relaxation keeps the starting symmetry unless such an order lowers it. All this is at 0 K, for perfectly ordered crystals, without zero-point energy, spin–orbit coupling, a Hubbard U or long-range dispersion forces.", "caveats": ["Holding 4f in the core can leave false steps in formation energy against La and Lu, which keep it in the valence. We haven't measured them in revPBE. A frozen 4f shell overstates the lanthanides' contraction. In our r²SCAN tests against measured cells, insulators' volumes were typically 2% too large with Pr or Nd and 1 to 2% too small with Dy to Tm, against 0.5% too large with Y, La or Lu.", "Our PAW files hold the 4f electrons of Ho in the core, as those of a trivalent ion, so its 4f moments and levels are left out unless a method treats that shell by name."]}, "notes": ["Ho is calculated as trivalent, with its 4f electrons held in the core, so their moment and levels are left out. Its PAW file is pslibrary's, regenerated by Quantum ESPRESSO 7.5's atomic code with an added f projector that was set by agreement with VASP.", "Holding 4f in the core can leave false steps in formation energy against La and Lu, which keep it in the valence. We haven't measured them in revPBE. A frozen 4f shell overstates the lanthanides' contraction. In our r²SCAN tests against measured cells, insulators' volumes were typically 2% too large with Pr or Nd and 1 to 2% too small with Dy to Tm, against 0.5% too large with Y, La or Lu."], "structure": {"origin_choice": 2, "cell": {"a": 7.589}, "sites": [["Ho", "8a", 0.125, 0.125, 0.125], ["Ir", "16d", 0.5, 0.5, 0.5]], "relaxed_in": "revPBE", "starting_structure": "a measured one from the Crystallography Open Database", "before_relaxation": {"space_group": "Fd-3m", "origin_choice": 2, "cell": {"a": 7.503}, "sites": [["Ho", "8a", 0.125, 0.125, 0.125], ["Ir", "16d", 0.5, 0.5, 0.5]]}}, "values": {"volume_Å3_per_atom": 18.21, "density_g_per_cm3": 16.69, "formation_energy_eV_per_atom": -0.808, "band_gap_eV": 0.0, "magnetic_order_without_4f_moments": "none"}, "measured": ["Measured at an unlisted temperature: a = 7.503 Å (Felcher and Koehler, Physical Review 131, 1518, 1963; COD 1523599). The relaxed volume is 3.5% larger."], "notes_on_the_results": {"notes": ["Relaxed HoIr₂: space group Fd-3m, 6 atoms in the primitive cell, 18.21 Å³ per atom, 16.69 g/cm³", "Neighbours: Ho has 12 Ir at 3.15 Å and 4 Ho at 3.29 Å. Ir has 6 Ir at 2.68 Å and 6 Ho at 3.15 Å [icosahedron].", "Formation energy: −0.808 eV per atom, from hcp Ho (space group P6_3/mmc) and fcc Ir (space group Fm-3m).", "Magnetism: no moments. No lower state came from starting with parallel spins. Ho's 4f moment is left out, since its 4f electrons are held in the core.", "Band gap (revPBE): none, so it is a metal. The density of states at the Fermi level, averaged over about 0.1 eV, is 0.57 per eV per atom."]}, "run_times": {"this_calculation": ["Our DFT code, revPBE single point, 5 runs (6 atoms): from 2 s (7×7×7 k-mesh, light settings) to 6 s (5×5×5 k-mesh, spin-polarised) on 4 vCPUs, summing to 21 s.", "Our DFT code, revPBE relaxation (6 atoms, 7×7×7 k-mesh, 5 steps): 19 s on 4 vCPUs (Intel Xeon).", "Our DFT code, revPBE single point with band energies (6 atoms, 432 k-points, bands at 72 k-points): 5 s on 4 vCPUs (AMD EPYC).", "Together these used 3.0 vCPU-minutes."]}}